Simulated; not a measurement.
{"defect": "a vacancy of O", "place": "2.2 Å into the amorphous SiO₂ from interface 1, the upper (001) face of Si₀.₅Ge₀.₅ under SiO₂", "stack": "HfO₂/SiO₂ on Si₀.₅Ge₀.₅(001)", "series": ["the vacancy at site 220 in a stack of HfO₂/SiO₂ on Si(001), and in stacks of the same bonding, by the channel's share of Ge"], "model": "The clean cell has 289 atoms and is 10.9 × 10.9 Å in the plane. It repeats 16 Å of Si₀.₅Ge₀.₅, 6 Å of amorphous SiO₂, 10 Å of amorphous HfO₂ and 6 Å of amorphous SiO₂, with no vacuum. The cell is a periodic stack of 16 Å of Si₀.₅Ge₀.₅(001), at Si's r²SCAN lattice in the plane, and 10 Å of amorphous HfO₂, of about 9.5 g/cm³, with 6 Å of amorphous SiO₂ between them on each side. The alloy is ordered, and its outermost plane on each face is all Si. The channel's two faces have 24 Si–O and 4 Si–H bonds, and 2 Si–Si between their own atoms. The film has just enough oxygen to close every shell. The learned potentials NEP89 and PET-MAD melted the film and cooled it over about 160 ps, with restraints that kept the faces' chosen bonds, the layers and a small dipole, and kept it from crystallising. It was chosen from several such quenches for a clean gap and a weak field in the channel, in r²SCAN, as HfO₂/SiO₂ on Si(001), whose elements were then changed. r²SCAN made and undid 12 defects in it, to let it settle, and relaxed its atoms and its period. A real interface has many local structures, and this is only one model.", "method": "Plane-wave PAW DFT in our DFT code, with waves that fade out about a cutoff of 510 eV and end at 561, the one k-point (¼, ¼, ¼) and 0.01 eV of Gaussian smearing. The meta-GGA r²SCAN and the screened hybrid HSE06 each relaxed all the atoms, at a fixed lattice. The learned potential PET-MAD, which knows no charge, relaxed 48 starts near this site and proposed 14 forms. Rough neutral single points, and then the relaxed states' orbitals, suggested which charges could be stable with the Fermi level between about -1.6 and 2.5 eV on HSE06's scale below. No charge past ±4 was tried, nor past ±2 in a cell that differs from the clean one only by an O atom or an added H. r²SCAN relaxed the likeliest forms, and some that were built by rule, with the charge +2, +1 or 0. In each charge that it held, it also relaxed any new form among the lowest two that another learned potential found from those forms and 32 or more distortions. That search had two rounds, whose starts and forms are counted together, repeats included. The second had more and other distortions, and handed up to twice as many forms to r²SCAN. HSE06 relaxed the lowest of them and further starts, with the charge 0. Each charge's lowest state was then solved again, in every functional, with a free spin and a search for lower electronic states. A charge counts only if it stays at the defect. Its periodic images are removed by this study's own solution of Komsa and Pasquarello's model, with a Gaussian charge and a fitted dipole between layers of calculated permittivity, lined up at the far atoms. As a check, HSE06 relaxed each state again in a cell of twice the area, without that search. A layer's band edges are calculated apart, in the same functional on a k-mesh, and lined up by the potential at its inner atoms. They are the bulk material's, and lack a thin layer's confinement, though a monolayer's are those of the lone sheet. A crystal's have r²SCAN's shift from spin–orbit coupling, which nothing else has, and a glass's lie in the tails of its bands. No energy has vibrations or temperature.", "known_errors": "Against 10 measured levels of dangling bonds at Si and SiC under SiO₂, HSE06 was 0.58 eV off on average (28% of the gap). That failed our check, as it did no better between like cases than predicting no change. On Si its +1/0 levels were on average 0.31 eV too low (28%), and its 0/−1 levels 0.13 eV too high (12%). On SiC those of a C adatom over a second-layer C, which may not be the measured centre, were 2.01 eV too high (62%). Against 46 measured levels of main-group defects in bulk crystals, placed in the middle of such stacks' channels, HSE06 gave a value for 43, and was 0.13 eV off on average (7% of the gap). That missed our marks, but beat predicting no change between like cases. Against 24 measured levels of transition metals placed likewise, HSE06 was 0.18 eV off on average (13% of the gap). That passed our check. Against 9 measured levels in insulators, which are less surely assigned, HSE06 gave a value for 7, and was 0.54 eV off on average (8% of the insulator's calculated gap), mostly too low. That missed our marks, but beat predicting no change between like cases. Against 36 measured valence offsets at insulators, HSE06 was 0.73 eV off on average (36% of their size), mostly too low. That missed our marks, but beat predicting no change between like cases. HSE06's isotropic hyperfine couplings were a median of 22% from 9 measured ones. That missed our marks, but beat predicting no change between like cases. This stack's HSE06 barrier for holes from amorphous HfO₂ into amorphous SiO₂, as a mean over its interfaces, is 0.54 eV (53%) under the median of 2 laboratories' measurements. This stack's HSE06 barrier for electrons from Si₀.₅Ge₀.₅ into amorphous SiO₂, as a mean over its interfaces, is 0.75 eV (24%) under one laboratory's measurement. A 4×4 k-mesh moved r²SCAN's formation energies of seven defects by up to 0.03 eV (about 1%) in a stack on Si that is 12 Å wide, and a Si vacancy's by 0.18 eV (about 5%) in one of 11 Å. The search for forms had one round unless the method says two, and it can miss a lower one, above all in a glass. After one round, a harder search put some charge over 0.1 eV lower in r²SCAN in 18 of 70 random defects, by 0.55 eV on average (19% of those formation energies) and up to 1.3. After two, a third round did so in 8 of 50 others, by 0.47 eV on average (23% of those formation energies) and up to 1.0. A state with fewer than two unpaired electrons had our DFT code's light search for lower electronic states, and its standard one lowered none of 180 such states. In 139 defects, VASP's r²SCAN levels on the same structures differed by 0.02 eV on average (0.8% of the first layer's HSE06 gap).", "notes": ["Other charges were tried only in r²SCAN, which gave none that HSE06 took up. This cell can't show a shallow level.", "The defect may have further levels in its own layer's wider gap, since a charge whose orbital lies in the bands of Si₀.₅Ge₀.₅ can't be kept on it here."], "conventions": "Edges, levels and orbitals count from each functional's own valence edge of Si₀.₅Ge₀.₅, where that layer comes nearest to the defect. A formation energy has the Fermi level there, and exchanges atoms with O₂ molecules. Atoms keep their numbers in the clean stack. The near atoms' places count from the defect's centre, with z across the layers. Each is at its periodic image nearest that, so a bond may cross the cell's edge. An IAO charge is an atom's charge in our DFT code's intrinsic atomic orbitals.", "the_site_in_the_clean_stack_in_HSE06": {"atoms": [{"atom": "O220", "bonds_angstrom": ["Si 1.612", "Si 1.616"], "bond_angles_degrees": [164.1], "iao_charge": -0.93}], "distances_between_its_neighbours_angstrom": [3.2]}, "band_edges_eV": {"HSE06": {"Si₀.₅Ge₀.₅": {"valence": 0.0, "conduction": 0.74}, "amorphous SiO₂": {"valence": -4.32, "conduction": 3.15}, "amorphous HfO₂": {"valence": -3.71, "conduction": 1.85}}, "HISS": {"Si₀.₅Ge₀.₅": {"valence": 0.0, "conduction": 0.98}, "amorphous SiO₂": {"valence": -4.85, "conduction": 3.69}, "amorphous HfO₂": {"valence": -4.17, "conduction": 2.18}}, "TASK": {"Si₀.₅Ge₀.₅": {"valence": 0.0, "conduction": 0.72}, "amorphous SiO₂": {"valence": -4.07, "conduction": 4.42}, "amorphous HfO₂": {"valence": -3.42, "conduction": 1.9}}, "r²SCAN": {"Si₀.₅Ge₀.₅": {"valence": 0.0, "conduction": 0.42}, "amorphous SiO₂": {"valence": -3.69, "conduction": 2.67}, "amorphous HfO₂": {"valence": -3.15, "conduction": 1.29}}, "G₀W₀ from HSE06, in the bulk crystal, on HSE06's scale, with no like correction to the defect's levels": {"known_error": "G₀W₀'s edges aren't shown to be better than the hybrids'. It has no vertex terms or vibrations, its gap of Si is 1.41 eV, or 26% over the 1.12 measured at room temperature, and a start from r²SCAN made seven crystals' gaps 6 to 15% narrower.", "Si₀.₅Ge₀.₅": {"valence": -0.55, "conduction": 0.43}}}, "lowest held charges as the Fermi level rises through the gap of Si₀.₅Ge₀.₅": {"HSE06": ["0"], "HISS": ["0"], "TASK": ["0"], "r²SCAN": ["0"]}, "charge_states": [{"charge": "0", "formation_energy_eV": {"HSE06": 5.41, "HISS": 5.86, "r²SCAN": 5.56}, "in_HSE06": {"net_spin_moment_mu_B": 0, "atoms": [{"atom": "Si160", "bonds_angstrom": {"O106": 1.612, "O169": 1.631, "O236": 1.662, "Si251": 2.505}, "bond_angles_degrees": [98.1, 103.3, 103.9, 107.1, 111.7, 132.3], "iao_charge": 1.39, "iao_charge_in_the_clean_stack": 1.84}, {"atom": "Si251", "bonds_angstrom": {"O289": 1.619, "O105": 1.632, "O237": 1.669, "Si160": 2.505}, "bond_angles_degrees": [102.7, 102.8, 106.5, 109.6, 110.3, 124.4], "iao_charge": 1.38, "iao_charge_in_the_clean_stack": 1.84}], "distances_across_the_defect_angstrom": {"Si160–Si251": 2.51}, "new_bonds_angstrom": {"Si160–Si251": 2.51}, "largest_move_of_a_host_atom_angstrom": {"within 5 Å": 0.51, "beyond": 0.11}, "included_correction_for_periodic_images_eV": 0.0, "near_atoms_angstrom": {"Si160": [-0.87, 0.78, 0.23], "Si251": [1.21, -0.61, 0.16], "O106": [-1.04, 1.45, -1.22], "O105": [1.4, -1.09, -1.38], "O289": [0.82, -1.88, 1.09], "O169": [-0.39, 1.86, 1.35], "O236": [-2.44, 0.43, 0.67], "O237": [2.73, -0.05, 0.56], "Si282": [-0.06, 1.63, 2.91], "Si95": [-0.56, 2.11, -2.62], "Si94": [2.14, -0.54, -2.73], "O190": [1.37, 0.99, 3.26], "O101": [-3.41, -0.25, -1.55], "O127": [-1.19, 0.63, 3.55], "Si119": [-3.8, -0.23, 0.02], "Si138": [1.02, -2.91, 2.32], "O99": [0.57, 3.19, -2.17]}}, "change of HSE06's formation energy in a cell of twice the area, eV": -0.04, "higher_forms_without_the_electronic_search": {"r²SCAN": [{"eV_higher": 4.18, "net_spin_moment_mu_B": 0, "new_bonds_angstrom": {"O156–Si251": 1.99, "O190–Hf230": 2.4, "O244–Hf253": 2.39}, "broken_bonds_angstrom": {"Hf239–O286": 3.33, "Hf253–O259": 3.04}}]}}], "to_add_to_HSE06's_formation_energies_eV": {"with O from amorphous SiO₂ that is in equilibrium with the element Si": -4.29}, "charges_tried_and_not_held": {"r²SCAN": {"+2": "a hole lay in the stack's own filled states, wholly or in part"}}, "agreement_of_the_functionals": {"formation_energies_of_one_sign": "1 of 1"}, "run_times": ["r²SCAN relaxation in our DFT code, 11 runs (288 to 289 atoms): 192 to 991 s each on 16 vCPUs (AMD EPYC, Intel Xeon).", "search of the defect's forms with the learned potential PET-MAD, 2 runs (288 atoms): 439 to 509 s each on 16 vCPUs (AMD EPYC).", "r²SCAN single point with a search for lower states in our DFT code, 5 runs (288 to 289 atoms): 259 to 875 s each on 32 vCPUs (AMD EPYC, Intel Xeon).", "r²SCAN rough single points on the proposed forms in our DFT code, 2 runs (288 atoms): 180 to 301 s each on 16 vCPUs (AMD EPYC, Intel Xeon).", "r²SCAN relaxation in our DFT code, 4 runs (288 atoms): 275 to 995 s each on 32 vCPUs (AMD EPYC, Intel Xeon).", "relaxations with a learned potential, and not DFT, 4 runs (288 atoms): 6 to 10 s each on one shared H100.", "HSE06 relaxation in our DFT code, 4 runs (288 to 578 atoms): 22 to 80 s each on one H200.", "HSE06 single point with a search for lower states in our DFT code, 2 runs (288 to 289 atoms): 77 to 80 s each on one H200.", "HISS single point with a search for lower states in our DFT code, 2 runs (288 to 289 atoms): 95 to 98 s each on one H200.", "TASK single point with a search for lower states in our DFT code, 2 runs (288 to 289 atoms): 223 to 691 s each on 32 vCPUs (AMD EPYC, Intel Xeon)."]}